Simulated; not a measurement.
{"formula": "V5MoAl2", "space_group": "P-4m2", "property": "Bader charges", "method": {"name": "r²SCAN, with Bader's analysis of the density", "program": "our DFT code", "known_error": "In our tests on over 100 crystals, our DFT code's and VASP's mean charges of an element differed by 0.01 e in the median, and by about 0.3 e at most, in perchlorates, where our DFT code's match a calculation with all the electrons."}, "notes": ["Sites are numbered by element in the order of the structure's list, and are given only where an element's atoms differ by 0.05 e or more.", "A Bader charge is not an oxidation state: in a salt it's usually smaller, and in an alloy it also counts how the atoms share the space.", "Our own script averages the atoms' charges, and gives any maximum of the density on a bond between two like atoms of a non-metal or metalloid to those atoms.", "Electrons between the atoms, as in an electride, count as an atom's unless the density has a maximum there.", "The remaining notes are on the crystal's structure and ground state.", "r²SCAN can give a metal moments that are too large, or that the real one lacks, and can choose the wrong order."], "caution": "The crystal's structure or ground state is in some doubt; see the notes after the results.", "values": {"mean_charges_e": {"V": 0.28, "Mo": -1.38, "Al": -0.01}, "charges_of_unlike_sites_e": {"V1": 0.39, "V2": 0.25}, "mean_basin_volumes_Å3": {"V": 12.8, "Mo": 21.0, "Al": 13.2}}, "structure": {"cell": {"a": 4.817, "c": 4.808}, "sites": [["V", "1a", 0, 0, 0], ["V", "4k", 0.2535, 0.5, 0.2538], ["Mo", "1d", 0, 0, 0.5], ["Al", "2g", 0, 0.5, 0.7535]], "relaxed_in": "r²SCAN", "starting_structure": "a calculated one from the Open Quantum Materials Database"}, "ground_state": {"method": "r²SCAN", "program": "our DFT code", "energy_above_hull_meV_per_atom": 75, "magnetic_order": "ferromagnetic", "kind_of_order_is_decided_in_this_method": false}, "notes_on_the_results": {"notes": ["The remaining notes are on the crystal's structure and ground state.", "The magnetic order is undecided, since the lowest states are too close to rank with confidence."]}, "run_times": {"this_property": ["Our DFT code, r²SCAN single point with Bader charges (8 atoms, 768 k-points, spin-polarised): 2.1 min on 4 vCPUs (AMD EPYC)."]}}